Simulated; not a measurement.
{"formula": "Mg8PdIn2", "space_group": "Immm", "property": "orbital make-up of the electronic states", "method": {"name": "r²SCAN, with Löwdin's projections of the states", "program": "our DFT code", "known_error": "In our tests on 61 crystals, our DFT code and VASP agreed within 0.05 eV on a centre and 1 point on a share nine times in ten, but another choice of orbitals often changes a share by 10 to 60% of itself, and typically moves a centre by 0.1 eV, or by 0.3 for an early metal's d and 0.7 for a metal's p."}, "notes": ["Our DFT code projects the states on free atoms' orbitals, made orthogonal by Löwdin's method, and our own script averages over energy, so counts and shares are approximate.", "A shell's centre is the mean energy of the middle 80% of its filled states, over all its element's atoms, and its marks are the means around their 10% and 90% points. Its count includes its share of the bonds, so a formally empty shell has one too.", "Energies are from the Fermi level, and states are counted down to −12 eV, or −17 for In 5s and In 5p. A shell may have gaps between its marks, so its centre is a mean and needn't be a level. Weight in a distant band can pull a mark far out, and the centre too.", "Densities of states are of both spins, and are converged to about 5%, except beside narrow peaks and in dips. Those at the Fermi level are averaged over about 0.1 eV, so beside a steep edge they take in its tail.", "These states are calculated without spin–orbit coupling, which would split In 5p."], "caution": "Some of these results are doubtful; see the notes after them.", "values": {"filled_shells": {"Pd 4d": {"electrons_per_atom": 9.7, "centre_eV": -3.46, "lower_mark_eV": -4.0, "upper_mark_eV": -2.6}, "In 5s": {"electrons_per_atom": 1.7, "centre_eV": -5.86, "lower_mark_eV": -7.8, "upper_mark_eV": -2.3}, "In 5p": {"electrons_per_atom": 3.9, "centre_eV": -2.48, "lower_mark_eV": -5.0, "upper_mark_eV": -0.6}}, "states_at_the_fermi_level_per_eV_per_atom": 0.36, "mean_states_per_eV_per_atom_in_ranges_from_the_fermi_level": {"−1.5 to 0 eV": 0.33, "−0.3 to 0 eV": 0.32, "0 to 0.3 eV": 0.33, "0 to 1.5 eV": 0.33}, "shares_at_the_fermi_level_percent": {"In 5p": 32, "In 5s": 4, "Pd 4d": 2, "the rest": 62}, "states_at_the_fermi_level_per_eV_per_atom_of_its_element": {"Pd 4d": 0.084, "In 5s": 0.073, "In 5p": 0.63}}, "structure": {"cell": {"a": 4.847, "b": 6.744, "c": 14.391}, "sites": [["Mg", "4g", 0, 0.2367, 0], ["Mg", "4i", 0, 0, 0.1797], ["Mg", "8l", 0, 0.2399, 0.3649], ["Pd", "2b", 0, 0.5, 0.5], ["In", "4j", 0.5, 0, 0.3198]], "relaxed_in": "r²SCAN", "starting_structure": "a calculated one from the Alexandria database"}, "ground_state": {"method": "r²SCAN", "program": "our DFT code", "energy_above_hull_meV_per_atom": 16, "magnetic_order": "none"}, "notes_on_the_results": {"notes": ["Within 1.5 eV of the Fermi level the density of states, per eV and atom and averaged over about 0.1 eV, is highest (0.42) at the lower end of that range. Within 1.5 eV of the Fermi level it is lowest (0.29) at −0.40 eV.", "The rest of the states lies in shells that aren't named, such as most elements' outer s, or in no orbital, as between the atoms. At the Fermi level it is so large that the named shells are a poor description. Most metals' empty p shells aren't projected on, so their neighbours' counts and shares take in part of that weight.", "The remaining notes are on the crystal's structure and ground state.", "Another structure of this formula, one from Alexandria in space group I4/mmm, lies 12 meV per atom below the crystal."]}, "run_times": {"this_property": ["Our DFT code, r²SCAN single point with density of states (11 atoms, 8×8×8 k-mesh, 14×14×14 k-mesh for the density of states): 29 s on 16 vCPUs (AMD EPYC)."]}}